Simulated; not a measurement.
{"formula": "HfZr3Fe8", "space_group": "R3m", "property": "plasma frequency and Fermi velocity", "method": {"name": "r²SCAN", "program": "The DFT code and BoltzTraP2 26.3.1", "known_error": "In our tests on 28 metals, its plasma frequencies missed the measured ones by 13% in the median and were mostly too high, most of all in the magnets Fe and FeSn, at 1.7 and 2.6 times the measured."}, "notes": ["BoltzTraP2 interpolated the bands from 6228 irreducible k-points. The sums over the Fermi surface are at 300 K, without spin–orbit coupling. The plasma frequency is Drude's, unscreened. All electrons are taken to have one mean free path λ, which isn't calculated. Correlations that make electrons heavier are left out.", "These are the figures of the magnetic order that is given, and can change much with that order.", "The remaining notes are on the crystal's structure and ground state.", "r²SCAN puts the magnetic metals Cr, Fe and Co too low in energy beside many of their compounds, so one that has been made can seem unstable, most of all where that element is among its competing phases.", "r²SCAN can give a metal moments that are too large, or that the real one lacks, and can choose the wrong order."], "structure": {"cell": {"a": 5.008, "c": 24.537}, "sites": [["Hf", "3a", 0, 0, 0], ["Zr", "3a", 0, 0, 0.1247], ["Zr", "3a", 0, 0, 0.4999], ["Zr", "3a", 0, 0, 0.6252], ["Fe", "3a", 0, 0, 0.3126], ["Fe", "3a", 0, 0, 0.8124], ["Fe", "9b", 0.1664, 0.8336, 0.8962], ["Fe", "9b", 0.1667, 0.8333, 0.3954]], "relaxed_in": "r²SCAN", "starting_structure": "a guess, made by putting other elements into another crystal's structure, and relaxing or resizing it with learned potentials"}, "values": {"plasma_frequency_eV": 3.38, "rms_fermi_velocity_1e5_m_per_s": 3.4, "resistivity_times_mean_free_path_1e-16_ohm_m2": 15.9, "lowest_plasma_frequency_eV": 3.37, "highest_plasma_frequency_eV": 3.38, "resistivity_times_mean_free_path_along_best_axis_1e-16_ohm_m2": 15.8, "resistivity_times_mean_free_path_along_worst_axis_1e-16_ohm_m2": 16.0, "spin_polarisation_of_current_percent": 1}, "ground_state": {"method": "r²SCAN", "program": "dft", "energy_above_hull_meV_per_atom": 1, "magnetic_order": "ferrimagnetic"}, "notes_on_the_results": {"notes": ["The plasma frequency is 3.38 eV in the ab plane and 3.37 along c, with a root mean square of 3.38.", "The resistivity times λ is 15.8 × 10⁻¹⁶ Ω m² in the ab plane and 16.0 along c, with a harmonic mean of 15.9.", "The mean plasma frequency is 2.41 eV for the majority spin and 2.37 eV for the minority spin, which add in squares. In these sums the two spins have 0.30 and 0.26 states per eV and atom, with root-mean-square velocities of 3.32 and 3.48 × 10⁵ m/s. With one relaxation time, the current's spin polarisation is 1%, in favour of the majority spin."]}, "run_times": {"this_property": ["r²SCAN single point with band energies, 33 runs (12 atoms, 500 k-points, spin-polarised): from 34 s (bands at 58 k-points) to 1.8 min (bands at 320 k-points) on 16 vCPUs (AMD EPYC), summing to 41 min.", "BoltzTraP2, band interpolation and Boltzmann transport, 5 runs (12 atoms, 16 bands): from 5 s (58 irreducible k-points) to 28 s (2,128 irreducible k-points) on 4 vCPUs (Intel Xeon), summing to 52 s.", "BoltzTraP2, band interpolation and Boltzmann transport (12 atoms, 16 bands, 6,228 irreducible k-points): 3.9 min on 32 vCPUs (AMD EPYC).", "Together these used 13 vCPU-hours."]}}